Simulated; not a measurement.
{"formula": "MoRhPd2", "space_group": "R3m", "property": "orbital make-up of the electronic states", "method": {"name": "r²SCAN, with Löwdin's projections of the states", "program": "our DFT code", "known_error": "In our tests on 61 crystals, our DFT code and VASP agreed within 0.05 eV on a centre and 1 point on a share nine times in ten, but another choice of orbitals often changes a share by 10 to 60% of itself, and typically moves a centre by 0.1 eV, or by 0.3 for an early metal's d and 0.7 for a metal's p."}, "notes": ["Our DFT code projects the states on free atoms' orbitals, made orthogonal by Löwdin's method, and our own script averages over energy, so counts and shares are approximate.", "A shell's centre is the mean energy of the middle 80% of its filled states, over all its element's atoms, and its marks are the means around their 10% and 90% points. Its count includes its share of the bonds, so a formally empty shell has one too.", "Energies are from the Fermi level, and states are counted down to −12 eV, or −17 for Mo 4d. A shell may have gaps between its marks, so its centre is a mean and needn't be a level. Weight in a distant band can pull a mark far out, and the centre too.", "Densities of states are of both spins, and are converged to about 5%, except beside narrow peaks and in dips. Those at the Fermi level are averaged over about 0.1 eV, so beside a steep edge they take in its tail.", "The rest of the states lies in shells that aren't named, such as most elements' outer s, or in no orbital, as between the atoms. Most metals' empty p shells aren't projected on, so their neighbours' counts and shares take in part of that weight."], "structure": {"cell": {"a": 2.747, "c": 27.05}, "sites": [["Mo", "3a", 0, 0, 0], ["Rh", "3a", 0, 0, 0.2549], ["Pd", "3a", 0, 0, 0.5025], ["Pd", "3a", 0, 0, 0.7499]], "relaxed_in": "r²SCAN", "starting_structure": "a calculated one from the Alexandria database"}, "values": {"filled_shells": {"Mo 4d": {"electrons_per_atom": 5.1, "centre_eV": -2.95, "lower_mark_eV": -5.2, "upper_mark_eV": -0.7}, "Rh 4d": {"electrons_per_atom": 8.1, "centre_eV": -2.95, "lower_mark_eV": -5.1, "upper_mark_eV": -0.8}, "Pd 4d": {"electrons_per_atom": 9.3, "centre_eV": -2.88, "lower_mark_eV": -5.0, "upper_mark_eV": -0.8}}, "states_at_the_fermi_level_per_eV_per_atom": 0.88, "mean_states_per_eV_per_atom_in_ranges_from_the_fermi_level": {"−1.5 to 0 eV": 1.29, "−0.3 to 0 eV": 0.9, "0 to 0.3 eV": 0.86, "0 to 1.5 eV": 0.73}, "shares_at_the_fermi_level_percent": {"Pd 4d": 38, "Mo 4d": 27, "Rh 4d": 24, "the rest": 10}, "states_at_the_fermi_level_per_eV_per_atom_of_its_element": {"Mo 4d": 0.96, "Rh 4d": 0.86, "Pd 4d": 0.67}}, "ground_state": {"method": "r²SCAN", "program": "our DFT code", "energy_above_hull_meV_per_atom": 86, "magnetic_order": "none"}, "notes_on_the_results": {"notes": ["Within 1.5 eV of the Fermi level the density of states, per eV and atom and averaged over about 0.1 eV, is highest (1.77) at −1.45 eV. Within 1.5 eV of the Fermi level it is lowest (0.53) at the upper end of that range."]}, "run_times": {"this_property": ["Our DFT code, r²SCAN single point with density of states (4 atoms, 15×15×15 k-mesh, 28×28×28 k-mesh for the density of states): 42 s on 16 vCPUs (Intel Xeon)."]}}